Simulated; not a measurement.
{"formula": "MgHf2O5", "space_group": "Cmcm", "property": "Seebeck coefficient against doping and temperature", "of": {"carriers": "electrons"}, "method": {"name": "Boltzmann equation at a constant relaxation time, on r²SCAN's bands with spin–orbit coupling", "program": "The DFT code and BoltzTraP2 26.3.1", "known_error": "In our only tests with gaps over 1 eV in r²SCAN, on three oxides and TiCoSb, whose gaps reach 2.2 eV, it fell short of all 14 measured coefficients, typically by a third. Our checks add no k-points between the lines that a note describes, so a value can occasionally be off by several times what they show, above all where many bands cross near an edge, as in a supercell."}, "notes": ["Each mass is that of one parabolic band with as many electrons and the same conductivity or Seebeck coefficient.", "The values without an axis are for grains of all orientations side by side.", "While one sign of carrier conducts, the coefficient depends on how the relaxation time changes with energy, and not on its length. The second set of values has scattering in proportion to the density of states, which in doped crystals missed measurements by more, nearly always falling short, and sometimes had the wrong sign.", "The highest power factor is sought among the dopings of 10¹⁷ to 10²¹ per cm³ that give the coefficient the carriers' own sign, and leave the Fermi level within 0.5 eV of the gap.", "Doping only moves the Fermi level in the static crystal's bands, which is crude at 10²¹ per cm³. Phonon drag and polarons are left out, and whether the crystal can be so doped or so heated isn't calculated.", "The remaining notes are on the crystal's structure and ground state.", "The gap in r²SCAN is typically 20 to 30% too narrow, by our tests."], "structure": {"cell": {"a": 3.953, "b": 10.297, "c": 10.407}, "sites": [["Mg", "4c", 0, 0.1854, 0.25], ["Hf", "8f", 0, 0.1369, 0.5684], ["O", "4c", 0, 0.7717, 0.25], ["O", "8f", 0, 0.0491, 0.1136], ["O", "8f", 0, 0.3063, 0.0672]], "relaxed_in": "r²SCAN", "starting_structure": "a guess, made by putting other elements into another crystal's structure, and relaxing or resizing it with learned potentials"}, "values": {"net_doping_per_cm3": [1e+18, 1e+19, 1e+20, 1e+21], "seebeck_coefficient_microvolt_per_K": {"300 K": [-469, -284, -159, -60], "600 K": [-640, -443, -260, -108], "900 K": [-714, -516, -323, -148]}, "seebeck_coefficient_with_scattering_by_density_of_states_microvolt_per_K": {"300 K": [-364, -172, -14, -16], "600 K": [-498, -301, -118, -22], "900 K": [-582, -385, -193, -49]}, "seebeck_coefficient_by_axis_microvolt_per_K": {"a": {"300 K": [-498, -315, -185, -68], "600 K": [-668, -472, -285, -124], "900 K": [-737, -539, -344, -165]}, "b": {"300 K": [-455, -268, -141, -47], "600 K": [-617, -421, -239, -90], "900 K": [-689, -491, -298, -123]}, "c": {"300 K": [-450, -264, -135, -54], "600 K": [-613, -416, -235, -88], "900 K": [-689, -491, -298, -127]}}, "conductivity_over_relaxation_time_1e18_per_ohm_m_s": {"300 K": [0.041, 0.39, 3.0, 18], "600 K": [0.024, 0.24, 2.2, 16], "900 K": [0.017, 0.17, 1.6, 13]}, "conductivity_over_relaxation_time_by_axis_1e18_per_ohm_m_s": {"a": {"300 K": [0.045, 0.44, 3.9, 30], "600 K": [0.033, 0.33, 3.2, 26], "900 K": [0.027, 0.27, 2.6, 23]}, "b": {"300 K": [0.042, 0.4, 2.7, 14], "600 K": [0.021, 0.21, 1.8, 11], "900 K": [0.013, 0.13, 1.3, 8.9]}, "c": {"300 K": [0.037, 0.35, 2.3, 11], "600 K": [0.018, 0.18, 1.5, 9.3], "900 K": [0.011, 0.11, 1.1, 7.4]}}, "fermi_level_above_the_conduction_band_bottom_eV": {"300 K": [-0.07, 0.0, 0.07, 0.2], "600 K": [-0.23, -0.11, 0.01, 0.18], "900 K": [-0.43, -0.25, -0.07, 0.14]}, "conductivity_mass_in_electron_masses": {"300 K": [0.68, 0.71, 0.95, 1.5], "600 K": [1.2, 1.2, 1.3, 1.8], "900 K": [1.6, 1.6, 1.7, 2.2]}, "seebeck_mass_in_electron_masses": {"300 K": [0.83, 0.9, 1.4, 2.0], "600 K": [1.6, 1.6, 1.7, 2.0], "900 K": [1.8, 1.8, 1.9, 2.0]}, "highest_power_factor_over_relaxation_time_1e10_W_per_m_K2_s": {"300 K": 9.2, "600 K": 21, "900 K": 29}, "doping_at_that_power_factor_per_cm3": {"300 K": 3e+20, "600 K": 5e+20, "900 K": 7e+20}, "seebeck_coefficient_at_that_power_factor_microvolt_per_K": {"300 K": -111, "600 K": -154, "900 K": -170}, "gap_of_these_bands_eV": 5.41}, "ground_state": {"method": "r²SCAN", "program": "dft", "energy_above_hull_meV_per_atom": 42, "magnetic_order": "none"}, "notes_on_the_results": {"notes": ["The bands have a gap of 5.41 eV, against a gap of 5.42 eV without spin–orbit coupling.", "Within 0.3 eV of their bottom, the conduction bands have minima at Γ (one valley), at the zone-boundary point k = (0, 1, 0) (one valley, 0.08 eV higher) and at a point near k = (0.01, 0.28, 0) (2 valleys, 0.26 eV higher). Here k is in the reciprocal axes of the conventional cell. Valleys with a barrier of under 15 meV between them count as one. Where two bands cross, the interpolation can make the crossing look like a valley.", "The sums count the calculated bands' states within 1.2 eV of the band edges, with BoltzTraP2's limit on the Fermi function's argument (fd._FD_XMAX) set to 60. For the second set, our script finds the mean squared velocity at each energy in bins of 0.005 meV, on up to eight randomly shifted k-meshes.", "BoltzTraP2 interpolated the bands from 658 k-points that symmetry leaves distinct, and misses further points near the edges by about 1 meV. The crystal's lattice planes lie up to 10.4 Å apart, so each k-point near a band edge was put on a line of 12 across the zone, at right angles to those planes. As a check, the sums were repeated with lines of half as many, and with a Fourier series that is smoother from one line to the next, each time with other random shifts. That changes the given tables of Seebeck coefficients and conductivities by 3% or less, with a coefficient's size taken as at least 86 μV/K and at most 500."]}, "run_times": {"this_property": ["r²SCAN+SOC single point with band energies, 5 runs (16 atoms, 48 k-points): from 21 s (bands at 40 k-points) to 4.8 min (bands at 199 k-points) on 16 vCPUs, summing to 9.7 min.", "BoltzTraP2, band interpolation and Boltzmann transport, 3 runs (16 atoms, 17 bands): from 23 s to 29 s (both of those: 658 irreducible k-points) on 4 vCPUs (AMD EPYC), summing to 76 s.", "BoltzTraP2, band interpolation and search for valleys (16 atoms, 17 bands, 266 irreducible k-points): 2 s on 4 vCPUs (Intel Xeon).", "Together these used 2.7 vCPU-hours."]}}